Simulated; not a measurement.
{"fragment": "star-C4", "formula": "C4", "abbreviations": {"star-C4": "three bare carbon atoms around a fourth, C4"}, "face": "CoSi₂(111)", "about": "Part of a survey of atoms and small clusters of C, B, Si and P, some with N or O, which a precursor or co-reactant might leave in the thermal atomic layer deposition of CoSi2 on itself. The slab was cut from the crystal at rev-vdW-DF2's lattice (a = 5.349 Å), and is 10.7 Å thick, with its lowest 50% of atoms held and Si outermost. In rev-vdW-DF2 it had the lowest surface energy of 18 endings of 9 low-index faces that aren't polar, each in its smallest cell, at chemical potentials midway between those of the film's equilibria with its two neighbouring solids. In rev-vdW-DF2's tests of this slab with Cl, CO and an adatom, a finer k-mesh than the energies' moved an energy of adsorption by up to 0.02 eV (1.6%), a wider cell (where the site was the same) by 0.01 eV (1.2%), and more held layers by 0.09 eV (7.5%), where the percentages are of those energies' mean size.", "method": "Plane-wave PAW DFT. rev-vdW-DF2 made the structures and vibrations, from starts that learned potentials proposed, and r²SCAN+rVV10, optB88-vdW and RPBE are single points on those structures. optB88-vdW is close kin to rev-vdW-DF2, so their agreement shows little, and RPBE has no dispersion, so it binds large fragments too weakly. A star marks what is adsorbed. Each fragment is alone in its cell on a clean face, where a film that grows is crowded and rough. Energies are electronic, with no zero-point energy unless they say so. The slab is Co36Si72, with its lowest 54 atoms held, in a cell of 1.12 nm² by 25 Å, with a dipole correction. Its k-mesh is 2×2 shifted for structures and 3×3 shifted for energies, which are extrapolated from a Gaussian smearing of 0.2 eV. Each energy had a search for lower electronic states. rev-vdW-DF2's also tested for a magnet, and the other methods have spin only where it found one. Free molecules and solids were relaxed in rev-vdW-DF2 too, in cells and meshes of their own, and each method has one cutoff for them and the slab. Atoms count as bonded within 1.22 times the sum of their covalent radii plus 0.1 Å, and hollows of different stacking aren't told apart. Wavenumbers are with the slab held still, so by the reduced mass the stretch of a bond to one of its atoms is too low, by up to about half where that atom is much the lighter.", "search": "The learned potential PET-MAD relaxed 112 starts, which were made by docking it at random sites. It then tried 64 changes to the lowest. Another learned potential relaxed 144 more starts. DFT relaxed 3 of the proposed structures.", "known_errors": ["Against 9 binding energies of H, O and small molecules on Ru, Rh and Ir, derived from measurements, the mean absolute error was 0.33 eV (29% of the mean size) in rev-vdW-DF2, 0.49 (43%) in r²SCAN+rVV10, 0.33 (29%) in optB88-vdW and 0.29 (25%) in RPBE. In rev-vdW-DF2, all of them were too strong. RPBE's error is mostly that of NH₃ and two alkanes, which it binds too weakly or not at all. In rev-vdW-DF2, 7 differences between them of over 0.2 eV (0.61 on average) were 25% off, and 100% had the right sign. So rev-vdW-DF2 missed our pass mark (0.2 eV and 25%, with differences under 50% off and 85% right in sign). Trends between faces are barely tested. No measured case had a halogen, a precursor or a large ligand, or was on Mo or a compound.", "No measured case had B, Si, P, a bare cluster or a C–C scission, and the error in an energy of formation grows with each atom.", "A random 75 early fragments were searched again, about three times as hard and from another seed. In rev-vdW-DF2 that found a state over 0.1 eV lower (3% of a mean formation energy) in 6 of them, by at most 0.8 eV. The larger ones among them had had about 50 to 65 starts on PET-MAD, where later ones have 112."], "first_starts_that_became_something_else_on_PET-MAD": {"cyclo[C(C)CC]*": 32, "CCCC*": 25, "cyclo[CCCC]*": 4, "[C]1[C]2[C][C]12*": 1}, "formation_energy_eV": {"reaction": "4 CH4(g) → star-C4* + 8 H2(g)", "rev-vdW-DF2": 9.02, "r²SCAN+rVV10": 9.75, "optB88-vdW": 9.1, "RPBE": 10.18, "range": "1.16 eV, 12% of their mean size (0.73 eV without RPBE)", "signs": "agree"}, "formation_energy_per_atom_eV": {"rev-vdW-DF2": 2.26, "r²SCAN+rVV10": 2.44, "optB88-vdW": 2.28, "RPBE": 2.55}, "in_rev-vdW-DF2": {"bonded": "C to 1 Co and 1 Si (×3)", "bonds_to_the_slab_Å": {"C1–Si(s)": [1.85], "C1–Co(s)": [1.87], "C3–Si(s)": [1.85], "C3–Co(s)": [1.87], "C4–Si(s)": [1.84], "C4–Co(s)": [1.88]}, "own_bonds_Å": {"C1–C2": 1.43, "C2–C3": 1.43, "C2–C4": 1.43}, "bader_charge_e": -2.78, "bader_charges_e": {"C1": -0.93, "C2": 0.01, "C3": -0.93, "C4": -0.93}, "work_function_eV": {"clean": 5.15, "with_it": 5.11}, "d_band_centre_of_the_bonded_atoms_when_clean_eV": -1.26, "largest_move_of_a_slab_atom_Å": 0.26, "wavenumbers_cm-1": "306 307 427 490 534 535 578 659 664 1067 1145 1149", "poses_and_their_eV_above_it_on_the_structures_mesh": [["C to 1 Co and 1 Si (×3)", 0.0], ["C to 2 Co and 1 Si (×2); C to 1 Co and 1 Si; C to 1 Co and 2 Si", 0.55]], "structure_Å": "C1 0.00 0.00 1.05; C2 -1.35 0.23 1.47; C3 -2.23 -0.82 1.05; C4 -1.82 1.52 1.06; Co(s) 0.54 -0.92 -0.49; Si(s) 0.69 1.46 0.16; Co(s) -3.28 -0.84 -0.49; Si(s) -1.31 -2.15 0.16; Co(s) -1.29 2.43 -0.49; Si(s) -3.43 1.37 0.16"}, "run_times": ["a search for a fragment's poses with the learned potential PET-MAD (112 atoms): 572 s on 16 vCPUs (AMD EPYC).", "relaxations with a learned potential, and not DFT (112 atoms): 16 s on one shared H100.", "rev-vdW-DF2 relaxation of a slab, 4 runs (108 to 112 atoms): 32 to 114 s each on 16 vCPUs (AMD EPYC, Intel Xeon).", "rev-vdW-DF2 single point on a slab, with a search for lower electronic states, 3 runs (108 to 112 atoms): 21 to 331 s each on 16 vCPUs (AMD EPYC).", "r²SCAN+rVV10 single point on a slab, with a search for lower electronic states, 2 runs (108 to 112 atoms): 135 to 154 s each on 16 vCPUs (AMD EPYC).", "optB88-vdW single point on a slab, with a search for lower electronic states, 2 runs (108 to 112 atoms): 38 to 68 s each on 16 vCPUs (AMD EPYC).", "RPBE single point on a slab, with a search for lower electronic states, 2 runs (108 to 112 atoms): 31 to 98 s each on 16 vCPUs (AMD EPYC, Intel Xeon).", "rev-vdW-DF2 force constants of an adsorbate by finite differences in the DFT code (112 atoms): 430 s on 16 vCPUs (Intel Xeon)."]}